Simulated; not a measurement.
{"formula": "BaMnO3", "space_group": "P6_3/mmc", "property": "a U for most anions' p and metals' d shells, and the gap", "method": {"name": "ACBN0, starting from the crystal as relaxed in r²SCAN+U (U = 1.7 eV on Mn)", "program": "Octopus 16.4; Quantum ESPRESSO 7.5", "run_in": "PBEsol+U by ACBN0", "as_run": ["Octopus calculated a U, less its J, for each shell below, from its own orbitals and occupations by ACBN0, self-consistently in PBEsol, starting from the ground state's magnetic order, without spin–orbit coupling and with no atom moved."], "by_quantity": ["band gap: PBEsol with ACBN0's U's"], "in_general": "ACBN0 gives most anions' p shells and most metals' filled or filling d shells a U, from their Hartree–Fock energy, self-consistently in PBEsol without spin–orbit coupling. Its orbitals aren't orthogonalised, which can change gaps by 1 eV. A magnet starts from its ground state's order, and its orbitals' states aren't searched. On 67 crystals, four magnetic, our tests missed measured gaps by 0.5 eV on average, and by up to 2.4. Octopus calculates the U's and the bands, and Quantum ESPRESSO checks the gap with the same U's. Our own scripts read the gaps from them."}, "notes": ["Octopus calculated a U, less its J, for each shell below, from its own orbitals and occupations by ACBN0, self-consistently in PBEsol, starting from the ground state's magnetic order, without spin–orbit coupling and with no atom moved.", "Hubbard U: Mn 3d 1.58 and O 2p 5.83 eV. No other shell gets one. A state counts towards a U by its share on that shell, so the U is smaller, often by half, where the shell's band mixes with another.", "The band edges were sought on the k-mesh, and at the ground state's own edges and nearest valleys."], "structure": {"cell": {"a": 5.715, "c": 4.842}, "sites": [["Ba", "2c", "1/3", "2/3", 0.25], ["Mn", "2a", 0, 0, 0], ["O", "6h", 0.8517, 0.7034, 0.25]], "relaxed_in": "r²SCAN+U (U = 1.7 eV on Mn)", "starting_structure": "a calculated one from the Materials Project"}, "values": {"band_gap_by_ACBN0_in_eV": 2.69, "mean_U_of_the_most_electronegative_anion's_p_shell_by_ACBN0_in_eV": 5.8}, "notes_on_the_results": {"notes": ["Band gap: those U's give 2.69 eV (Quantum ESPRESSO, which checks it, gives 2.69 eV). In plain PBEsol, on the same structure, the gap is 1.78 eV.", "Moments in those shells, with the ground state's in atomic spheres after them: Mn 3d 2.61 (2.54) μB."]}, "run_times": {"this_calculation": ["Octopus, PBEsol ACBN0 self-consistent DFT+U ground state with a second run without U (20 atoms, 32 k-points, 30×34×58 real-space grid, spin-polarised): 1.9 h on 32 vCPUs (Intel Xeon)."]}}